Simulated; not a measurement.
{"formula": "ScWN3", "space_group": "P2_1/m", "property": "point defect", "of": {"defect": "Zr on Sc's site"}, "method": {"name": "HSE06 supercell at one k-point, with the atoms held where r²SCAN left them after a search in PBEsol, and corrected for its size", "program": "VASP 6.6.1, with our DFT code for the band gap and the permittivities, and pydefect 0.10.1 for the correction"}, "notes": ["Charges from +1 to −1 were calculated, in a supercell of 80 atoms whose images lie 10.6 Å apart. There, at one mean-value k-point, away from Γ, VASP relaxed ten defect structures with PBEsol, and then, with r²SCAN, the best at each charge that the defect held. A relaxation stops, often at its first step in the second functional, once it is predicted to gain under 4 meV more in the first or 8 meV in the second, and that gain is counted. One that runs out of steps may have up to 50 meV left. The size correction (after Kumagai and Oba) uses a static permittivity of 14 to 24 by axis.", "Only the nearest neighbours are listed, so longer bonds may be left out.", "The remaining notes are on the crystal's structure and ground state.", "The gap in r²SCAN is typically 20 to 30% too narrow, by our tests."], "caution": "Some of these results are doubtful; see the notes after them.", "structure": {"cell": {"a": 5.319, "b": 3.466, "c": 7.907, "beta": 107.91}, "sites": [["Sc", "2e", 0.0291, 0.25, 0.3276], ["W", "2e", 0.4823, 0.25, 0.8165], ["N", "2e", 0.2062, 0.25, 0.606], ["N", "2e", 0.6291, 0.25, 0.1129], ["N", "2e", 0.783, 0.25, 0.759]], "relaxed_in": "r²SCAN", "starting_structure": "a calculated one from the Open Quantum Materials Database"}, "values": {"host_band_gap_eV": 2.58, "stable_charges": [1, 0], "transition_levels": [{"charges": "+1/0", "above_valence_band_eV": null, "below_conduction_band_eV": null}]}, "ground_state": {"method": "r²SCAN", "program": "our DFT code", "energy_above_hull_meV_per_atom": 4, "magnetic_order": "none"}, "notes_on_the_results": {"notes": ["VASP then ran HSE06 on three of the defect's structures and on the perfect cell, with the atoms held. Those are the states that were stable in r²SCAN or might become so, with any other spin that lay lowest in PBEsol but that neither of the two could hold, and the hybrid hasn't tested any other charge. The valence-band top is the perfect cell's highest level, moved by r²SCAN's step from its k-point to the true top, and the gap of 2.6 eV is HSE06's by our DFT code. These values leave out spin–orbit coupling, which hardly changes the ground state's gap.", "A carrier that is widely spread in r²SCAN isn't shown to be localised in the hybrid. In so small a cell its exchange with itself and the size correction then make its level too deep, so that isn't settled.", "As the Fermi level rises through the gap, the defect's charge goes from +1 to 0. (+1/0) isn't settled, and came out 2.42 eV above the valence-band top and 0.17 eV below the conduction-band bottom. No negative state was found to be stable in the gap (though the crossing (0/−1) lies only 0.16 eV inside the conduction band).", "Counting from the valence-band top, the study from r²SCAN's energies, in the same gap, has (+1/0) not settled.", "At a charge of +1, it has 6 N at 2.10 to 2.27 Å, where Sc had 6 N at 2.11 to 2.29 Å. At a charge of 0, with one unpaired electron and 55% of the atoms' spin on three W, it has 6 N at 2.08 to 2.28 Å, where Sc had 6 N at 2.11 to 2.29 Å.", "At a charge of 0 the structure wasn't relaxed in the hybrid, and may spread the electron too far in so polar a crystal, so its level may be deeper.", "Where Zr has a partly filled d or f shell, its levels are less sure, since its structures and spins come from semilocal functionals, and a hybrid too can misplace such a shell. At a charge of −1 the extra electrons spread widely from each of the search's usual starting structures that settled in PBEsol, whose conduction band lies too low. So four distorted starting structures were relaxed again at a k-point where that band lies 0.22 eV higher. None gave a settled structure with those electrons localised in the gap. A DX centre isn't ruled out.", "HSE06 often makes so wide a gap too narrow, by a few tenths of an eV or, in the widest, by over 2 eV, so levels may lie further from one edge or both than is given, and one just inside the true gap may be missed."], "on_the_method": {"known_error": "Twenty donors' levels were 0.13 eV from measured ones on average, but the eight deeper than 0.1 eV were 0.3 off and the worst 1.2."}}, "run_times": {"this_property": ["Our DFT code, r²SCAN single point (10 atoms, 72 k-points): 7 s on 4 vCPUs (AMD EPYC).", "Our DFT code, HSE06 single point with band energies (10 atoms, 72 k-points, bands at 4 k-points): 72 s on 16 vCPUs (AMD EPYC).", "Our DFT code, r²SCAN single point with band energies (10 atoms, 150 k-points, bands at 4 k-points): 8 s on 4 vCPUs (AMD EPYC).", "Our DFT code, r²SCAN DFPT Γ-point phonons, permittivity and Born charges with their ground state (10 atoms, 120 k-points, further k-points of its own for the field's response): 31 s on 16 vCPUs (AMD EPYC).", "pydefect, finite-size charge corrections, 20 runs: 2 to 4 s each on 4 vCPUs, summing to 51 s.", "Its runs, timed or not, include those on the perfect crystal, and the semilocal search for the defect's structures."]}}